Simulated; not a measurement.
{"formula": "TlTi2(PO4)3", "space_group": "R-3c", "property": "band gap under pressure", "method": {"name": "r²SCAN, from cells of slightly less and more volume with the shape and atoms relaxed, at 0 K", "program": "dft", "known_error": "In our tests of r²SCAN on nine mostly stiff crystals without moments, the gap's dE/d ln V was on average 1.0 eV from the measured one and its dE/dP 7 meV per GPa, though a soft crystal's error per GPa can be many times that."}, "notes": ["The slopes leave out spin–orbit coupling, which can change them.", "The remaining notes are on the crystal's structure and ground state.", "In a wide-gap oxide of Ti, V, Nb, Ta, Mo or W, the gap in r²SCAN is typically 0 to 15% below the measured edge of absorption, by our tests."], "values": {"gap_slope_with_pressure_meV_per_GPa": 50.0, "gap_slope_with_log_volume_eV": -6.26, "least_direct_gap_slope_with_log_volume_eV": -6.49, "hydrostatic_bulk_modulus_GPa": 125}, "structure": {"cell": {"a": 8.349, "c": 23.611}, "sites": [["Tl", "6b", 0, 0, 0], ["Ti", "12c", 0, 0, 0.1512], ["P", "18e", 0.2801, 0, 0.25], ["O", "36f", 0.0311, 0.2004, 0.8984], ["O", "36f", 0.0635, 0.2113, 0.1993]], "relaxed_in": "r²SCAN", "starting_structure": "a calculated one from the Materials Cloud three-dimensional crystals database, as copied in the data set Massive Atomic Diversity"}, "ground_state": {"method": "r²SCAN", "program": "dft", "energy_above_hull_meV_per_atom": 0, "band_gap_eV": 3.04, "band_gap_with_spin_orbit_eV": 3.03, "magnetic_order": "none"}, "notes_on_the_results": {"notes": ["With 2% less and more volume (steps of 0.02 in ln V), and the shape and atoms relaxed, the pressure changes by +2.56 and −2.45 GPa, which is a bulk modulus of 125 GPa. Each 1% of volume changes a by 0.45% and c by 0.11%.", "The r²SCAN gap changes by +129 meV when squeezed and by −121 meV when stretched, so dE/d ln V is −6.26 eV and dE/dP is 50.0 meV per GPa.", "The least direct gap changes by +133 meV when squeezed and by −126 meV when stretched, so its dE/d ln V is −6.49 eV and its dE/dP is 51.9 meV per GPa."]}, "run_times": {"this_property": ["r²SCAN relaxation in a fixed cell, 7 runs (36 atoms, 108 k-points): from 7 s (1 step) to 36 s (7 steps) on 16 vCPUs (AMD EPYC), summing to 2.6 min.", "r²SCAN single point with band energies, 3 runs (36 atoms, 25 k-points, bands at 27 k-points): 7 to 11 s each on 16 vCPUs (AMD EPYC), summing to 26 s.", "Together these used 49 vCPU-minutes."]}}